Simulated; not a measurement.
{"formula": "TlCu2SnCl8", "space_group": "P-1", "property": "magnetic ground state among collinear orders", "method": {"name": "r²SCAN+U+rVV10 (U = 3 eV on Cu)", "program": "dft", "known_error": "It can choose the wrong order, or give one to a crystal that really has none, and on three antiferromagnets of divalent Cu in our tests, r²SCAN with a U made the strongest coupling 1.3 to 1.9 times the measured one. Its competing phases and elements may have used any of our builds. Put on one zero, their energies agreed within 0.13 meV per atom in nine of ten, but about one magnetic run in fifty ended in another state."}, "notes": ["The moments are spins alone, and a site's is that within a sphere whose radius is about 0.4 of its atom's shortest bond.", "A label such as Cl4 counts that element's sites, in the structure's order.", "The values with spin–orbit coupling rest on a further run, with no atom moved and the spins started along c. All the others leave it out.", "In our tests on five chlorides and bromides, the gap in r²SCAN with a U was up to 1.5 eV too narrow.", "Where Cu is beyond divalent, the gap and the moments can be false: r²SCAN with a U gave both to LaCuO₃, whose films are paramagnetic metals (Wang et al., arXiv:2504.07369, 2025)."], "caution": "Some of these results are doubtful; see the notes after them.", "structure": {"cell": {"a": 6.068, "b": 6.444, "c": 8.266, "alpha": 73.58, "beta": 80.11, "gamma": 84.67}, "sites": [["Tl", "1a", 0, 0, 0], ["Cu", "2i", 0.4778, 0.5235, 0.8164], ["Sn", "1g", 0, 0.5, 0.5], ["Cl", "2i", 0.0855, 0.5228, 0.7805], ["Cl", "2i", 0.1659, 0.8388, 0.3595], ["Cl", "2i", 0.3619, 0.2998, 0.4499], ["Cl", "2i", 0.5123, 0.7685, 0.9635]], "relaxed_in": "r²SCAN+U+rVV10 (U = 3 eV on Cu)", "starting_structure": "a calculated one from the Alexandria database"}, "values": {"magnetic_order": "antiferromagnetic", "kind_of_order_is_decided_in_this_method": true, "net_moment_μB_per_formula_unit": 0.0, "site_moments_μB": {"Cu": [0.31, -0.31], "Cl4": [0.1, -0.1]}, "with_spin_orbit": {"sizes_of_spin_moments_μB": {"Cu": 0.31}}, "without_it_on_the_same_k_points": {"sizes_of_spin_moments_μB": {"Cu": 0.31}}, "list_of_orders": [{"order": "the ground state's order (spins opposed in none of the Cu–Cu pairs at 3.03 Å, none at 5.30 Å, none at 6.05 Å and all at 6.47 Å)", "energy_meV_per_magnetic_atom": -6.7}, {"order": "spins opposed in none of the Cu–Cu pairs at 3.03 Å, all at 5.30 Å, all at 6.05 Å and all at 6.47 Å", "energy_meV_per_magnetic_atom": -6.6}, {"order": "spins opposed in none of the Cu–Cu pairs at 3.03 Å, all at 5.30 Å, none at 6.05 Å and all at 6.47 Å", "energy_meV_per_magnetic_atom": -6.5}, {"order": "spins opposed in none of the Cu–Cu pairs at 3.03 Å, none at 5.30 Å, all at 6.05 Å and all at 6.47 Å", "energy_meV_per_magnetic_atom": -6.5}, {"order": "parallel spins", "energy_meV_per_magnetic_atom": 0}, {"order": "spins opposed in all of the Cu–Cu pairs at 3.03 Å, none at 5.30 Å, 1/3 at 6.05 Å and all at 6.47 Å", "energy_meV_per_magnetic_atom": 59}]}, "ground_state": {"method": "r²SCAN+U+rVV10", "program": "dft", "energy_above_hull_meV_per_atom": 47}, "notes_on_the_results": {"notes": ["By their coarse meshes of k-points, the list's energies can be several meV off.", "Spins are parallel out to 6.06 Å, and opposed in all of the Cu–Cu pairs at 6.44 Å and in all at 6.57 Å. The spins form alternating (010) layers, 6.2 Å apart.", "This is the lowest state found from 22 collinear starts. The list's distances and energies, per Cu, are from rougher runs with fewer k-points, on the structure relaxed from parallel spins. With the two compared states relaxed and with the full k-points, this state lies 7.6 meV per Cu below parallel spins. The list leaves out further states, from +0.1 up. In the list, the state at +59 is a metal.", "The electrons with a U may settle in several states, and this is the lowest that a search found in this cell."]}}